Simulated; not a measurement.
{"formula": "InBr", "space_group": "Cmcm", "property": "relaxed structure and ground state", "method": {"name": "r²SCAN", "program": "ABINIT 10.8.3", "in_general": "The crystal is relaxed with density functional theory in ABINIT, a plane-wave PAW code, using r²SCAN, a meta-GGA functional, with spin. DFT starts from a learned potential's guess (PET-MAD or PET-OMat) where that lies near the starting structure, and from the starting structure too where the guess goes far. A few collinear magnetic orders are tried wherever a moment survives, and the relaxation keeps the starting symmetry unless such an order lowers it. All this is at 0 K, for perfectly ordered crystals, without zero-point energy, spin–orbit coupling, a Hubbard U or long-range dispersion forces. ABINIT's PAW files are the JTH set, which was made with PBE."}, "values": {"volume_Å3_per_atom": 32.51, "density_g_per_cm3": 4.97, "formation_energy_eV_per_atom": -0.768, "band_gap_eV": 1.28, "least_direct_gap_eV": 1.63, "magnetic_order": "none"}, "structure": {"cell": {"a": 4.573, "b": 12.417, "c": 4.581}, "sites": [["In", "4c", 0, 0.1074, 0.25], ["Br", "4c", 0, 0.3479, 0.25]], "relaxed_in": "r²SCAN", "starting_structure": "a measured one from the Crystallography Open Database", "before_relaxation": {"space_group": "Cmcm", "cell": {"a": 4.46, "b": 12.39, "c": 4.73}, "sites": [["In", "4c", 0, 0.114, 0.25], ["Br", "4c", 0, 0.34, 0.25]]}}, "measured": ["Measured at an unlisted temperature: a = 4.460 Å, b = 12.390 Å and c = 4.730 Å (Wyckoff, Crystal Structures, volume 1, 1963; COD 9008982). The relaxed volume is 0.5% smaller. In the measured cell, the relaxed fractional coordinates put every atom within 0.10 Å of its measured place."], "notes_on_the_results": {"notes": ["Relaxed InBr: space group Cmcm, 4 atoms in the primitive cell, 32.51 Å³ per atom, 4.97 g/cm³", "Neighbours: In has 5 Br (1 at 2.99 and 4 at 3.28 Å) and 2 In at 3.52 Å. Br has 5 In (1 at 2.99 and 4 at 3.28 Å).", "The strongest bonds, judged by their lengths, form layers, and the shortest contact between those is In–In at 3.52 Å.", "Formation energy: −0.768 eV per atom, from fcc In (space group Fm-3m) and solid Br₂ (space group Cmce).", "Magnetism: no moments survive from a start with parallel spins.", "Band gap (r²SCAN): 1.28 eV, indirect, from a point near k = (0.53, 0.08, 0) to a point near k = (0, 1, 0.34). The least direct gap is 1.63 eV, at a point near k = (0, 1, 0.34). Here k is in the reciprocal axes of the conventional cell."]}, "run_times": {"this_calculation": ["ABINIT, r²SCAN single point (4 atoms, 36 k-points, spin-polarised, light settings): 78 s on 16 vCPUs (Intel Xeon).", "The learned potential PET-OMat, finite-difference Hessian to precondition DFT's relaxation, 2 runs (4 atoms): 8 to 13 s each on 4 vCPUs (Intel Xeon).", "ABINIT, r²SCAN relaxation, 2 runs (4 atoms): 2.2 min (36 k-points, 3 steps) and 6.4 min (160 k-points, 4 steps) on 16 vCPUs (AMD EPYC).", "ABINIT, r²SCAN single point with band energies (4 atoms, 72 k-points, bands at 144 k-points): 2.6 min on 16 vCPUs (AMD EPYC).", "Together these used 3.4 vCPU-hours."]}}